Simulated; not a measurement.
{"reaction": "Ir(allyl)(cod) → Ir(cod) + allyl", "what": "Loss of allyl from (allyl)(1,5-cyclooctadiene)iridium as a radical, in the gas", "ligands": {"allyl": "allyl", "cod": "1,5-cyclooctadiene"}, "about": "Each species is calculated as one uncharged molecule in vacuum, in its lowest form found, whatever its form in a real solid, liquid or vapour. Molecules are chosen to fill series, and some have never been made.", "series": ["Loss of X from Ir(cod)X as a radical, in the gas"], "method": {"program": "The DFT code, in Gaussian basis sets, with all electrons and scalar relativity (X2C).", "structures": "Shapes, conformers and spins were searched with the learned potential OrbMol-v2. The lowest few of each spin were then relaxed in PBE0-D3(BJ), which also gave the harmonic vibrations. That used x2c-TZVPPall on C and H, and the energies' basis on other atoms.", "energies": "Single points on those structures, each with a search for lower electronic states, in x2c-TZVPPall (quadruple zeta from K on) with added diffuse functions, and with no counterpoise correction. Open shells are unrestricted, and so is a singlet where that lowers it. Each species has the spin that is lowest in ωB97M-V, which is the main method. ωB97M(2) is a double hybrid. Its second-order term can fail badly for a partly filled d shell, above all in the first row.", "CCSD(T)": "On restricted Hartree–Fock orbitals, in x2c-TZVPPall, plus MP2's change on going to x2c-QZVPPall with added diffuse functions. Hf to Hg instead have cc-pwCVTZ-PP and cc-pwCVQZ-PP, with core potentials. The valence is correlated, with any shells just under it, and the rest is frozen. It isn't extrapolated to a complete basis. Where CCSD(T)'s reference wasn't Hartree–Fock's lowest determinant, both runs of MP2 kept that reference, by maximum overlap. ", "thermal_terms": "An ideal gas at 1 bar, of rigid rotors with PBE0-D3(BJ)'s unscaled harmonic vibrations. The entropy of modes under about 100 cm⁻¹ is damped by Grimme's formula. Only one conformer counts, so entropies and free energies of floppy molecules are rough. All the methods share these terms, and the spin–orbit shift.", "charges_and_bond_orders": "Intrinsic charges and spin populations come from the DFT code's own form of intrinsic atomic orbitals, and bond orders are Wiberg–Mayer indices in similar orbitals.", "spin_orbit_coupling": "Its shift is that of self-consistent two-component PBE0, in a triple-zeta basis with spin–orbit core potentials on heavy atoms. A light degenerate radical has its first-order lowering instead, and a free F, Cl or Br atom has its hydride's shift plus that lowering (an atom's from the DFT code's built-in PBE atom)."}, "check_against_measurements": "This reaction counts as unchecked, as the check had too few cases like it. On 30 measured transition metals' bond enthalpies (nearly all to F, Cl or methyl, and none of them to Zr or Hf), ωB97M-V is off by a mean of 18 kJ/mol (4.8%), and passes the marks that were set beforehand.", "check_of_the_search": "Of 139 random reactions that were searched again, with 2.5 times the effort and other random starts, 0 of 263 species and 2 of 32 saddles came out over 4 kJ/mol lower. The largest fall in a barrier was 41 kJ/mol (13%). The reaction enthalpies moved by a mean of 0.1 kJ/mol (0.04%). That leaves out 1 whose repeat hadn't ended.", "doubts": ["Some of these results are doubtful; see the notes after them."], "products_less_reactants": {"enthalpy_at_298_K_kJ_per_mol": {"ωB97M-V": 381.1, "PBE0-D3(BJ)": 373.0, "r²SCAN-D4": 364.4, "ωB97M(2)": 408.0, "CCSD(T)": 383.6}, "agreement": "The 5 values agree on its sign. They span 44 kJ/mol, or 11% of ωB97M-V's.", "its_parts_kJ_per_mol": {"ωB97M-V electronic energy": 399.0, "spin–orbit shift": -5.0, "PBE0-D3(BJ) zero-point energy": -16.1, "heating to 298 K": 3.2}, "PBE0-D3(BJ)_entropy_at_298_K_J_per_mol_K": 196, "ωB97M-V_Gibbs_energy_at_1_bar_kJ_per_mol": {"298 K": 323, "500 K": 282, "700 K": 241}, "D3(BJ)_dispersion's_part_of_PBE0's_value_kJ_per_mol": 18.5}, "the_broken_bond_in_PBE0-D3(BJ)": {"ligand": "allyl", "binds": "by 3 of its 3 possible donor atoms", "distances_Å": {"Ir–C": [2.14, 2.143, 2.159]}, "sum_of_those_bonds'_orders": 1.28, "ligand's_intrinsic_charge_e": -0.36, "ligand's_Bader_charge_e": -0.29, "electronic_energy_to_part_the_unrelaxed_fragments_kJ_per_mol": 458, "their_relaxation_afterwards_kJ_per_mol": {"the rest": -16, "the ligand": -51}}, "ceilings_on_the_rate": {"method": "A rough ceiling, as no path was searched: the equilibrium constant, times the rate at which the two products would rejoin if every collision of hard spheres 5 Å across did so, and at most kT/h. A barrier to rejoining, a change of spin or the need to line up makes the real rate lower, perhaps by powers of ten. It's the forward rate alone, in the high-pressure limit, so a small molecule at a reactor's pressure can be far slower, and a surface far faster. The rates aren't checked against measurements, and an error of 10 kJ/mol changes one 8-fold at 300 °C. The methods share their entropies, whose error can be tenfold too, and isn't in the spread.", "200 °C": {"log10_of_the_rate_per_s": {"ωB97M-V": -21.9, "PBE0-D3(BJ)": -21.0, "r²SCAN-D4": -20.0, "ωB97M(2)": -24.9, "CCSD(T)": -22.2}, "spread_across_methods_in_powers_of_ten": 4.8, "in_ωB97M-V": {"set_by": "the products' parting", "ΔH_kJ_per_mol": 380, "log10_of_the_prefactor_of_exp(−ΔH/RT)_per_s": 20.1}}, "300 °C": {"log10_of_the_rate_per_s": {"ωB97M-V": -14.6, "PBE0-D3(BJ)": -13.8, "r²SCAN-D4": -13.0, "ωB97M(2)": -17.0, "CCSD(T)": -14.8}, "spread_across_methods_in_powers_of_ten": 4.0, "in_ωB97M-V": {"set_by": "the products' parting", "ΔH_kJ_per_mol": 380, "log10_of_the_prefactor_of_exp(−ΔH/RT)_per_s": 20.0}}, "400 °C": {"log10_of_the_rate_per_s": {"ωB97M-V": -9.4, "PBE0-D3(BJ)": -8.8, "r²SCAN-D4": -8.1, "ωB97M(2)": -11.5, "CCSD(T)": -9.6}, "spread_across_methods_in_powers_of_ten": 3.4, "in_ωB97M-V": {"set_by": "the products' parting", "ΔH_kJ_per_mol": 379, "log10_of_the_prefactor_of_exp(−ΔH/RT)_per_s": 20.0}}}, "species": [{"species": "Ir(allyl)(cod)", "name": "(allyl)(1,5-cyclooctadiene)iridium", "formula": "C11H17Ir", "spin": "singlet", "spins_tried": ["singlet", "triplet"], "starts_relaxed": {"by the learned potential": 54, "by DFT, until clearly higher": 2}, "in_PBE0-D3(BJ)": {"bonds_to_the_centre": [{"ligand": "allyl", "count": 1, "binds": "by 3 of its 3 possible donor atoms", "distances_Å": {"Ir–C": [2.14, 2.143, 2.159]}, "sum_of_those_bonds'_orders": 1.28, "ligand's_intrinsic_charge_e": -0.36}, {"ligand": "cod", "count": 1, "binds": "by 4 of its 4 possible donor atoms", "distances_Å": {"Ir–C": [2.123, 2.127, 2.135, 2.14]}, "sum_of_those_bonds'_orders": 2.07, "ligand's_intrinsic_charge_e": -0.27}], "angles_degrees": {"allyl–Ir–cod": [165]}, "centre's_charge_e": {"intrinsic": 0.63, "Bader": 0.48}, "dipole_moment_D": 0.49, "highest_filled_level_eV": -5.84, "orbital_gap_eV": 4.6, "zero_point_energy_kJ_per_mol": 664.8, "entropy_at_298_K_J_per_mol_K": 444, "strongest_harmonic_infrared_bands_[cm⁻¹,km/mol]": [[369, 33], [3016, 97], [3066, 93], [3098, 36], [3146, 58]], "atoms_Å": "Ir 0.000 0.000 0.000; C -0.175 1.922 0.923; C 1.141 1.786 0.415; C 1.302 1.418 -0.943; H -0.323 2.069 1.986; H -0.929 2.395 0.291; H 1.978 1.697 1.101; H 2.290 1.183 -1.320; H 0.622 1.844 -1.682; C 1.288 -2.607 0.728; C 0.064 -2.576 1.653; C -0.646 -1.241 1.613; C -1.735 -0.968 0.759; C -2.296 -1.948 -0.241; C -1.210 -2.608 -1.097; C -0.016 -1.697 -1.304; C 1.132 -1.730 -0.484; H 1.510 -3.639 0.428; H 2.163 -2.254 1.279; H 0.382 -2.783 2.676; H -0.636 -3.370 1.388; H -0.580 -0.658 2.526; H -2.444 -0.215 1.099; H -2.911 -2.708 0.259; H -2.974 -1.394 -0.895; H -0.885 -3.550 -0.649; H -1.630 -2.874 -2.069; H 0.133 -1.353 -2.325; H 2.073 -1.425 -0.932"}}, {"species": "Ir(cod)", "name": "(1,5-cyclooctadiene)iridium", "formula": "C8H12Ir", "spin": "doublet", "⟨S²⟩_in_ωB97M-V": 0.758, "spins_tried": ["doublet", "quartet"], "starts_relaxed": {"by the learned potential": 46, "by DFT, until clearly higher": 2}, "in_PBE0-D3(BJ)": {"bonds_to_the_centre": [{"ligand": "cod", "count": 1, "binds": "by 4 of its 4 possible donor atoms", "distances_Å": {"Ir–C": [2.071, 2.071, 2.076, 2.076]}, "sum_of_those_bonds'_orders": 2.64, "ligand's_intrinsic_charge_e": -0.36}], "centre's_charge_e": {"intrinsic": 0.36, "Bader": 0.21}, "centre's_intrinsic_spin_population": 0.77, "dipole_moment_D": 0.17, "highest_filled_level_eV": -4.31, "orbital_gap_eV": 2.79, "zero_point_energy_kJ_per_mol": 474.8, "entropy_at_298_K_J_per_mol_K": 383, "strongest_harmonic_infrared_bands_[cm⁻¹,km/mol]": [[387, 34], [3019, 80], [3063, 71], [3108, 66], [3117, 54]], "atoms_Å": "Ir 0.000 0.000 0.000; C 2.768 0.505 0.814; C 1.932 1.067 1.983; C 0.456 0.720 1.887; C -0.498 1.578 1.253; C -0.142 2.872 0.560; C 1.035 2.747 -0.432; C 1.162 1.361 -1.040; C 1.993 0.344 -0.472; H 3.146 -0.483 1.089; H 3.653 1.137 0.660; H 2.336 0.684 2.922; H 2.038 2.153 2.032; H 0.074 0.077 2.680; H -1.521 1.530 1.624; H 0.078 3.660 1.291; H -1.031 3.201 0.017; H 1.973 3.004 0.065; H 0.905 3.484 -1.226; H 1.001 1.306 -2.117; H 2.407 -0.391 -1.161"}}, {"species": "allyl", "name": "allyl radical", "formula": "C3H5", "smiles": "[CH2]C=C", "spin": "doublet", "⟨S²⟩_in_ωB97M-V": 0.783}], "notes_on_the_results": {"doubts": ["The DFT code warned of allyl in CCSD(T) (reference not lowest), so that method's value is less sure."]}, "run_times": ["search over shapes, conformers and spins, with the learned potential OrbMol-v2, 3 runs (8 to 29 atoms): 24 to 454 s each on 4 vCPUs (AMD EPYC).", "PBE0-D3(BJ) relaxations and vibrations, in the DFT code (29 atoms): 309 s on 16 vCPUs (AMD EPYC).", "single points in four functionals, with PBE0's charges and bond orders, in the DFT code (29 atoms): 189 s on 16 vCPUs (AMD EPYC).", "PBE0-D3(BJ) relaxations and vibrations, in the DFT code (21 atoms): 680 s on 8 vCPUs (AMD EPYC).", "single points in four functionals, with PBE0's charges and bond orders, in the DFT code (21 atoms): 420 s on 8 vCPUs (AMD EPYC).", "PBE0-D3(BJ) relaxations and vibrations, in the DFT code (8 atoms): 36 s on 4 vCPUs (AMD EPYC).", "single points in four functionals, with PBE0's charges and bond orders, in the DFT code (8 atoms): 14 s on 4 vCPUs (AMD EPYC).", "PBE0 single points without and with spin–orbit coupling, in the DFT code, 2 runs (21 to 29 atoms): 22 to 120 s each on 8 vCPUs (AMD EPYC).", "CCSD(T) in a triple-zeta basis, and MP2 in a quadruple-zeta one, in the DFT code, 2 runs (21 to 29 atoms): 68 to 105 s each on one H200.", "PBE0 single points without and with spin–orbit coupling, in the DFT code (8 atoms): 6 s on 4 vCPUs (AMD EPYC).", "CCSD(T) in a triple-zeta basis, and MP2 in a quadruple-zeta one, in the DFT code, 2 runs (8 atoms): 27 to 34 s each on 8 vCPUs (AMD EPYC).", "PBE0-D3(BJ) single points of the two unrelaxed fragments, in the DFT code (21 atoms): 28 s on 8 vCPUs (AMD EPYC)."]}